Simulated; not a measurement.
{"material": "amorphous Hf₀.₆Si₀.₄O₂ on InP", "family": "amorphous insulators on silicon, germanium and other cubic channels", "design": {"channel": "InP", "host": "Hf", "guest": "Si", "share": 0.4, "nitrogen": 0}, "what": "one cell of amorphous Hf₀.₆Si₀.₄O₂", "formula": "Hf21O70Si14", "method": "Quenched from the melt with the learned potential PET-MAD, which also gave the vibrations, and relaxed with its cell in r²SCAN (our DFT code). The gap with vibrations is from one snapshot, so its difference from the gap at rest is noisy. A gap is at Γ. It passes over one filled level for every 20 anions, and up to as many empty ones that are spread over fewer than ten atoms. The optical permittivity is from r²SCAN in VASP.", "check_against_measurements": {"summary": "This method failed its check, against internal photoemission from one group on 12 channels and photoemission from seven groups on silicon. Between channels, a change in the insulator's conduction edge over the channel's valence edge was 0.68 eV off (root mean square), where 0.5 was allowed and predicting no change gives 0.70. A change of insulator was 0.69 eV off for electrons, against 0.64, and 0.87 for holes, against 0.92. Without silica, both were about twice as far off as predicting no change. Against internal photoemission, the conduction edges of insulators other than silica lay 0.5 eV too low on silicon, on average, and 0.5 eV too high on germanium. Barriers for holes were 0.7 eV too high on average, and Al₂O₃'s and HfO₂'s on silicon 0.9 to 2.3 eV too high. Nine of the alloy channels weren't compared, SiGe among them. The channel's gap, which the barrier for electrons subtracts, is unchecked, as are the density, the permittivity and the bonds.", "properties": {}}, "caveats": ["By our own rule, a cell is partly crystallised if its cations' strongest Bragg peak is over half a perfect crystal's. Glassy ones have 0.15 to 0.4 of it, and some lie between.", "The hybrid's gaps of these glasses can miss those of real films by about 2 eV either way. Silica's is 9.9 eV against a measured 8.9 (Afanas'ev and Stesmans, 2000)."], "quench_ps": 13.8, "partly_crystallised": false, "density_g_cm3": 5.526, "optical_permittivity_zz": 2.969, "gap_ev": {"r2scan": 4.824, "hse06": 5.925, "dielectric_dependent_pbe0": 7.53, "dielectric_dependent_pbe0_with_vibrations": 7.202}, "cations": {"Hf": {"anions_around": 5.762, "median_bond_angstrom": 2.086}, "Si": {"anions_around": 4.071, "median_bond_angstrom": 1.627}}, "largest_force_left_ev_angstrom": 0.03, "structure_from_learned_potential": {"lattice_angstrom": [[11.737, 0.0, 0.0], [0.0, 11.737, 0.0], [0.0, 0.0, 11.737]], "sites_fractional": [["O", 0.2634, 0.6489, 0.0311], ["O", 0.363, 0.6073, 0.8339], ["O", 0.967, 0.249, 0.6863], ["O", 0.509, 0.1981, 0.2211], ["O", 0.6439, 0.7806, 0.0771], ["O", 0.5043, 0.9974, 0.1265], ["O", 0.4447, 0.0373, 0.6506], ["Si", 0.179, 0.6189, 0.132], ["Si", 0.3082, 0.6899, 0.5824], ["O", 0.3285, 0.2226, 0.6955], ["Hf", 0.5074, 0.5598, 0.7386], ["O", 0.0895, 0.2763, 0.1381], ["O", 0.2626, 0.1671, 0.0523], ["Si", 0.1789, 0.699, 0.3708], ["Si", 0.4742, 0.0646, 0.2412], ["O", 0.4242, 0.3342, 0.0664], ["Hf", 0.1803, 0.0718, 0.925], ["O", 0.9566, 0.8478, 0.0123], ["O", 0.8938, 0.0169, 0.8981], ["O", 0.6229, 0.0175, 0.8619], ["Hf", 0.228, 0.5086, 0.7975], ["Hf", 0.5817, 0.9204, 0.0078], ["Hf", 0.7429, 0.1236, 0.9412], ["O", 0.6919, 0.5837, 0.1578], ["O", 0.5638, 0.6001, 0.3729], ["O", 0.3796, 0.3099, 0.496], ["Hf", 0.9431, 0.6314, 0.7994], ["O", 0.9152, 0.0481, 0.2585], ["O", 0.853, 0.7422, 0.1643], ["O", 0.0976, 0.6021, 0.8411], ["Hf", 0.8134, 0.5182, 0.5769], ["O", 0.2485, 0.2731, 0.2835], ["O", 0.5428, 0.27, 0.6634], ["O", 0.1807, 0.4806, 0.1641], ["Si", 0.0539, 0.3012, 0.7798], ["O", 0.2123, 0.0491, 0.6224], ["Hf", 0.7064, 0.3757, 0.762], ["O", 0.9144, 0.0944, 0.4852], ["O", 0.2345, 0.3978, 0.9225], ["Hf", 0.0659, 0.3797, 0.2721], ["O", 0.3916, 0.4349, 0.3123], ["O", 0.316, 0.0467, 0.8314], ["O", 0.2504, 0.8097, 0.6147], ["Si", 0.6486, 0.7007, 0.4167], ["Hf", 0.1934, 0.1179, 0.2089], ["Hf", 0.4192, 0.681, 0.9746], ["Hf", 0.2138, 0.9305, 0.5009], ["O", 0.9875, 0.2462, 0.36], ["O", 0.9939, 0.3644, 0.8883], ["O", 0.8296, 0.5006, 0.755], ["Si", 0.9812, 0.1025, 0.366], ["O", 0.2947, 0.6714, 0.4449], ["Hf", 0.5948, 0.1082, 0.7115], ["Si", 0.3195, 0.084, 0.6993], ["O", 0.7276, 0.205, 0.7877], ["O", 0.9473, 0.4228, 0.4936], ["O", 0.6128, 0.3856, 0.1488], ["O", 0.8771, 0.6356, 0.9625], ["O", 0.7708, 0.4006, 0.9602], ["O", 0.755, 0.638, 0.4785], ["O", 0.9357, 0.431, 0.1828], ["O", 0.0986, 0.9369, 0.862], ["Si", 0.7172, 0.7194, 0.1754], ["Hf", 0.9149, 0.0144, 0.0959], ["O", 0.445, 0.8407, 0.9524], ["O", 0.0906, 0.0344, 0.0887], ["O", 0.875, 0.1835, 0.0483], ["O", 0.1221, 0.3982, 0.7017], ["O", 0.687, 0.7656, 0.3002], ["O", 0.1144, 0.0603, 0.3608], ["Hf", 0.0912, 0.5121, 0.5424], ["Si", 0.3071, 0.3541, 0.3854], ["O", 0.4355, 0.6665, 0.6266], ["O", 0.4837, 0.5701, 0.0924], ["O", 0.0843, 0.6002, 0.3979], ["O", 0.964, 0.6026, 0.6226], ["O", 0.2208, 0.5884, 0.6317], ["O", 0.3896, 0.4349, 0.6929], ["Si", 0.9354, 0.7141, 0.0588], ["O", 0.0506, 0.6573, 0.103], ["O", 0.5911, 0.7981, 0.4937], ["Hf", 0.9161, 0.3485, 0.0362], ["O", 0.7447, 0.9951, 0.0606], ["Si", 0.5393, 0.2716, 0.1089], ["O", 0.6552, 0.0363, 0.5828], ["O", 0.5755, 0.4237, 0.8564], ["O", 0.9265, 0.801, 0.7936], ["O", 0.5491, 0.0225, 0.3475], ["O", 0.1844, 0.4056, 0.4297], ["Hf", 0.525, 0.5067, 0.2429], ["Hf", 0.9036, 0.2581, 0.5363], ["Si", 0.9685, 0.9014, 0.8761], ["Hf", 0.5285, 0.952, 0.4958], ["O", 0.3367, 0.0518, 0.2538], ["Hf", 0.258, 0.3397, 0.0713], ["O", 0.1282, 0.8215, 0.4006], ["O", 0.222, 0.6894, 0.2411], ["O", 0.1209, 0.1958, 0.8365], ["O", 0.5766, 0.6314, 0.8923], ["O", 0.6144, 0.2043, 0.0164], ["Hf", 0.6406, 0.5095, 0.0011], ["O", 0.3667, 0.9336, 0.4539], ["Si", 0.412, 0.3116, 0.6334], ["O", 0.6442, 0.5084, 0.6524], ["O", 0.7664, 0.3418, 0.5875]]}, "structure_after_r2scan": {"lattice_angstrom": [[12.003, 0.44, -0.043], [0.44, 11.755, 0.016], [-0.043, 0.016, 11.221]], "sites_fractional": [["O", 0.2558, 0.604, 0.9825], ["O", 0.3615, 0.6395, 0.7998], ["O", 0.0416, 0.2529, 0.6946], ["O", 0.463, 0.2058, 0.2386], ["O", 0.6845, 0.7941, 0.0442], ["O", 0.503, 0.995, 0.1595], ["O", 0.4676, 0.0213, 0.6676], ["Si", 0.1838, 0.587, 0.1006], ["Si", 0.3241, 0.6788, 0.5537], ["O", 0.3409, 0.2048, 0.7265], ["Hf", 0.505, 0.5437, 0.7311], ["O", 0.0821, 0.2602, 0.1361], ["O", 0.2657, 0.1322, 0.0615], ["Si", 0.2101, 0.6958, 0.3338], ["Si", 0.4623, 0.07, 0.272], ["O", 0.3804, 0.3305, 0.0567], ["Hf", 0.1705, 0.0533, 0.9275], ["O", 0.95, 0.8547, 0.0189], ["O", 0.869, 0.0308, 0.9138], ["O", 0.6102, 0.0448, 0.891], ["Hf", 0.2259, 0.547, 0.792], ["Hf", 0.584, 0.9315, 0.0249], ["Hf", 0.7204, 0.1525, 0.9752], ["O", 0.7108, 0.5814, 0.112], ["O", 0.5482, 0.6079, 0.367], ["O", 0.3416, 0.2929, 0.5156], ["Hf", 0.9328, 0.6571, 0.7859], ["O", 0.9123, 0.0358, 0.2845], ["O", 0.8651, 0.7249, 0.1734], ["O", 0.0931, 0.6498, 0.8042], ["Hf", 0.8174, 0.5139, 0.5715], ["O", 0.2262, 0.2592, 0.2982], ["O", 0.5322, 0.2575, 0.6441], ["O", 0.1619, 0.455, 0.1306], ["Si", 0.0917, 0.3349, 0.7998], ["O", 0.2588, 0.0473, 0.5841], ["Hf", 0.7285, 0.3879, 0.7826], ["O", 0.9382, 0.0957, 0.5192], ["O", 0.2013, 0.397, 0.8793], ["Hf", 0.0597, 0.3652, 0.2823], ["O", 0.3681, 0.4184, 0.3271], ["O", 0.2943, 0.0126, 0.82], ["O", 0.2527, 0.7991, 0.5649], ["Si", 0.6506, 0.6865, 0.3978], ["Hf", 0.1855, 0.1075, 0.2154], ["Hf", 0.4128, 0.6957, 0.9578], ["Hf", 0.2628, 0.932, 0.4525], ["O", 0.9938, 0.2315, 0.3671], ["O", 0.9889, 0.3752, 0.8923], ["O", 0.8306, 0.5247, 0.759], ["Si", 0.9861, 0.0889, 0.3866], ["O", 0.326, 0.6489, 0.4074], ["Hf", 0.6048, 0.1154, 0.7202], ["Si", 0.3362, 0.0671, 0.6976], ["O", 0.7216, 0.2143, 0.8043], ["O", 0.9598, 0.427, 0.4857], ["O", 0.5398, 0.4149, 0.1744], ["O", 0.9117, 0.6379, 0.9614], ["O", 0.7609, 0.3916, 0.9713], ["O", 0.753, 0.5971, 0.4366], ["O", 0.9324, 0.4317, 0.1922], ["O", 0.0678, 0.9501, 0.8517], ["Si", 0.732, 0.7105, 0.1495], ["Hf", 0.9042, 0.0193, 0.1107], ["O", 0.4517, 0.8502, 0.9692], ["O", 0.0811, 0.0298, 0.0956], ["O", 0.8658, 0.1912, 0.0707], ["O", 0.1116, 0.4419, 0.6964], ["O", 0.6728, 0.7501, 0.2721], ["O", 0.1159, 0.0411, 0.3695], ["Hf", 0.0852, 0.539, 0.5362], ["Si", 0.2851, 0.3423, 0.395], ["O", 0.4494, 0.6478, 0.5967], ["O", 0.4695, 0.6069, 0.101], ["O", 0.1058, 0.638, 0.3907], ["O", 0.9447, 0.6219, 0.6008], ["O", 0.235, 0.5884, 0.6062], ["O", 0.385, 0.4266, 0.7054], ["Si", 0.9511, 0.7186, 0.0645], ["O", 0.0751, 0.6752, 0.1103], ["O", 0.6345, 0.7856, 0.4955], ["Hf", 0.9124, 0.3495, 0.0434], ["O", 0.7341, 0.0179, 0.0918], ["Si", 0.4923, 0.2918, 0.1335], ["O", 0.678, 0.021, 0.6078], ["O", 0.5778, 0.4184, 0.8557], ["O", 0.8942, 0.8241, 0.7908], ["O", 0.546, 0.0488, 0.3831], ["O", 0.1661, 0.4163, 0.423], ["Hf", 0.4357, 0.5525, 0.2679], ["Hf", 0.9463, 0.2614, 0.5579], ["Si", 0.9431, 0.9166, 0.8772], ["Hf", 0.5589, 0.9391, 0.5149], ["O", 0.3299, 0.0428, 0.2979], ["Hf", 0.2227, 0.3062, 0.0312], ["O", 0.2028, 0.8293, 0.3174], ["O", 0.2622, 0.6294, 0.2109], ["O", 0.1391, 0.2143, 0.8871], ["O", 0.5556, 0.6227, 0.8934], ["O", 0.5931, 0.2393, 0.0508], ["Hf", 0.6069, 0.4958, 0.0229], ["O", 0.4183, 0.8858, 0.4561], ["Si", 0.4012, 0.299, 0.6472], ["O", 0.6516, 0.4991, 0.6519], ["O", 0.8077, 0.3381, 0.6181]]}, "run_times": ["r²SCAN and HSE06 on the channel's crystal in our DFT code (8 atoms): 28 s on 16 vCPUs (AMD EPYC).", "melt, quench and vibrations of the glass with PET-MAD, 6 runs (105 atoms): 1,187 to 1,259 s each on 4 vCPUs (Intel Xeon).", "r²SCAN relaxation of the glass in our DFT code, 6 runs (105 atoms): 178 to 429 s each on 16 vCPUs (AMD EPYC, Intel Xeon).", "levels of the glass in our DFT code, once with HSE06 and twice with dielectric-dependent PBE0, 6 runs (105 atoms): 356 to 573 s each on 16 vCPUs (AMD EPYC, Intel Xeon).", "melt and quench of the insulator on the channel with PET-MAD, 10 runs (250 atoms): 572 to 1,605 s each on 16 vCPUs (AMD EPYC, Intel Xeon).", "r²SCAN relaxation of the stack in our DFT code, 10 runs (250 atoms): 247 to 760 s each on 16 vCPUs (AMD EPYC, Intel Xeon)."]}